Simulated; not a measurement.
{"formula": "Tl2GeSe3", "space_group": "P-1", "property": "point defect", "of": {"defect": "Sb on Ge's site"}, "method": {"name": "DD-RSH-CAM supercell at one k-point, with the atoms held where r²SCAN+rVV10 left them after a search in PBEsol, and corrected for its size", "program": "VASP 6.6.1, with our DFT code for the band gap and the permittivities, our DFT code for the step to the valence-band top, and pydefect 0.10.1 for the correction", "known_error": "Seventeen donors' levels were 0.19 eV from measured ones on average, but the six deeper than 0.1 eV were 0.4 off and the worst 1.7. Any check of this hybrid's levels against measurement, here or in the notes, used r²SCAN's step from the supercell's highest filled level to the valence-band top. None was repeated with the hybrid's own step, which is used here. That step is calculated in our DFT code, and is taken to be the same in VASP."}, "notes": ["Charges from +1 to −1 were calculated, in a supercell of 48 atoms whose images lie 11.2 Å apart. There, at one mean-value k-point, away from Γ, VASP relaxed 13 defect structures with PBEsol, and then, with r²SCAN+rVV10, the best at each charge that the defect held. A relaxation stops, often at its first step in the second functional, once it is predicted to gain under 4 meV more in the first or 8 meV in the second, and that gain is counted. One that runs out of steps may have up to 50 meV left. The size correction (after Kumagai and Oba) uses a static permittivity of 15 to 28 by axis.", "Only the nearest neighbours are listed, so longer bonds may be left out.", "The remaining notes are on the crystal's structure and ground state.", "The gap in r²SCAN+rVV10 is typically 20 to 30% too narrow, by our tests."], "caution": "Some of these results are doubtful; see the notes after them.", "values": {"host_band_gap_eV": 1.74, "stable_charges": [1, -1], "transition_levels": [{"charges": "+1/-1", "above_valence_band_eV": 0.8, "below_conduction_band_eV": 0.94}]}, "structure": {"cell": {"a": 6.893, "b": 6.885, "c": 8.728, "alpha": 91.09, "beta": 110.97, "gamma": 113.61}, "sites": [["Tl", "2i", 0.1126, 0.4422, 0.3322], ["Tl", "2i", 0.2503, 0.1778, 0.8938], ["Ge", "2i", 0.4318, 0.0483, 0.3126], ["Se", "2i", 0.2245, 0.9656, 0.4932], ["Se", "2i", 0.2357, 0.7755, 0.0794], ["Se", "2i", 0.4842, 0.6025, 0.7353]], "relaxed_in": "r²SCAN+rVV10", "starting_structure": "a calculated one from the Materials Project"}, "ground_state": {"method": "r²SCAN+rVV10", "program": "our DFT code", "energy_above_hull_meV_per_atom": 0, "magnetic_order": "none"}, "notes_on_the_results": {"notes": ["VASP then ran DD-RSH-CAM on four of the defect's structures and on the perfect cell, with the atoms held. Those are the states that were stable in r²SCAN or might become so, and the hybrid hasn't tested any other charge. The valence-band top is the perfect cell's highest level, moved by DD-RSH-CAM's own step from its k-point to the true top, and the gap of 1.7 eV is DD-RSH-CAM's by our DFT code. These values leave out spin–orbit coupling, which narrows the ground state's gap by 0.04 eV. The step from the perfect cell's highest filled level to the valence-band top is 0.34 eV, by two DD-RSH-CAM runs in our DFT code on r²SCAN+rVV10's structures: the perfect supercell at its one k-point, and the crystal's own cell on a k-mesh. Having only one k-point shifts that level, usually downwards through the exact exchange, and counting the step from it cancels that error. DD-RSH-CAM's share of exact exchange falls from 100% at short range to 12% at long range, which is the inverse of the crystal's electronic permittivity, and is half way between at 0.4 Å.", "As the Fermi level rises through the gap, the defect's charge goes from +1 to −1. (+1/−1) lies 0.80 eV above the valence-band top and 0.94 eV below the conduction-band bottom. It takes more than one electron at once (negative U), and there the charge 0 lies 0.34 eV higher.", "Counting from the valence-band top, the study from r²SCAN+rVV10's energies, in HSE06's gap of 1.6 eV, has (+1/−1) at 0.57 eV. That puts (+1/−1) 1.03 eV below HSE06's conduction-band bottom.", "At a charge of +1, it has 4 Se at 2.45 to 2.57 Å, where Ge had 4 Se at 2.31 to 2.42 Å. At a charge of −1, it has 3 Se at 2.54 to 2.70 Å, where Ge had 4 Se at 2.31 to 2.42 Å (of which 1 Se is now 4.47 Å away), and lies 1.7 Å off the site, and 2 Tl atoms have moved 0.9 to 1.1 Å off their sites.", "At a charge of −1 at least one starting structure didn't settle, or rearranged the whole cell, and is left out."]}, "run_times": {"this_property": ["Our DFT code, r²SCAN DFPT permittivity and Born charges with their ground state (12 atoms, 80 k-points, 180-point k-mesh for the density and further k-points of its own for the field's response): 4.5 min on 16 vCPUs (Intel Xeon).", "Our DFT code, RPA@r²SCAN dielectric matrix at one q-point with its ground state (12 atoms, 2 k-points, 1,451 empty bands, 150 eV screening cutoff): 73 s on 16 vCPUs (Intel Xeon).", "Our DFT code, DD-RSH-CAM single point (12 atoms, 48 k-points): 2.7 min on 32 vCPUs (Intel Xeon).", "Our DFT code, DD-RSH-CAM's screened stand-in single point with band energies (12 atoms, 48 k-points, bands at 5 k-points): 5.2 min on 32 vCPUs (Intel Xeon).", "Our DFT code, r²SCAN single point (12 atoms, 36 k-points): 15 s on 4 vCPUs (AMD EPYC).", "Our DFT code, r²SCAN single point (12 atoms, 120 k-points): 12 s on 16 vCPUs (AMD EPYC).", "Our DFT code, r²SCAN single point with band energies, 3 runs (12 atoms, 36 k-points): from 11 s (bands at 75 k-points) to 15 s (bands at 106 k-points) on 16 vCPUs (AMD EPYC), summing to 39 s.", "Our DFT code, HSE06 single point with band energies (12 atoms, 48 k-points, bands at 5 k-points): 2.6 min on 32 vCPUs (Intel Xeon).", "Our DFT code, r²SCAN single point with band energies (12 atoms, 60 k-points, bands at 4 k-points): 34 s on 4 vCPUs (Intel Xeon).", "Our DFT code, r²SCAN DFPT Γ-point phonons, permittivity and Born charges with their ground state (12 atoms, 80 k-points, 180-point k-mesh for the density and further k-points of its own for the field's response): 2.4 min on 16 vCPUs (AMD EPYC).", "Our DFT code, r²SCAN DFPT Γ-point phonons with their ground state (12 atoms, 280 k-points): 3.2 min on 16 vCPUs (AMD EPYC).", "pydefect, finite-size charge corrections, 16 runs: 2 to 3 s each on 4 vCPUs, summing to 39 s.", "Our DFT code, DD-RSH-CAM single point of the perfect supercell for the step to the valence-band top (48 atoms, 1 k-point): 33 s on 16 vCPUs (Intel Xeon).", "Our DFT code, DD-RSH-CAM single point with band edges for the step to the valence-band top (12 atoms, 80 k-points): 48 s on 16 vCPUs (Intel Xeon).", "Its runs, timed or not, include those on the perfect crystal, and the semilocal search for the defect's structures."]}}